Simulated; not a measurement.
{"formula": "Sc4Au5Al", "space_group": "P4/mmm", "property": "Mössbauer parameters", "of": {"nucleus": "197Au"}, "method": {"name": "r²SCAN", "program": "dft", "known_error": "Those of linear gold(I) were 11 to 38% too small, and those of square-planar gold(III) up to 1.9 mm/s off, most of all where the measured one is near zero."}, "notes": ["Spin–orbit coupling is left out, which can move the gradients at and beside Au. In our tests it moved some heavy elements' by next to nothing, and Bi's in Bi₂Se₃ by over half.", "The line was fitted to shifts from −1.47 to +2.45 mm/s, so one outside that range may be further off."], "caution": "Some of these results are doubtful; see the notes after them.", "values": {"sites": {"Au1": {"isomer_shift_mm_per_s": null, "quadrupole_splitting_mm_per_s": 0.08, "Vzz_1e21_V_per_m2": 0.79, "asymmetry": 0, "Vzz_axis": "along c"}, "Au2": {"isomer_shift_mm_per_s": null, "quadrupole_splitting_mm_per_s": 0.48, "Vzz_1e21_V_per_m2": 4.49, "asymmetry": 0, "Vzz_axis": "along c"}, "Au3": {"isomer_shift_mm_per_s": null, "quadrupole_splitting_mm_per_s": -0.99, "Vzz_1e21_V_per_m2": -9.37, "asymmetry": 0, "Vzz_axis": "along c (towards a neighbouring Au)"}}}, "structure": {"cell": {"a": 3.356, "c": 16.62}, "sites": [["Sc", "2g", 0, 0, 0.1026], ["Sc", "2g", 0, 0, 0.3087], ["Au", "1c", 0.5, 0.5, 0], ["Au", "2h", 0.5, 0.5, 0.2051], ["Au", "2h", 0.5, 0.5, 0.4087], ["Al", "1b", 0, 0, 0.5]], "relaxed_in": "r²SCAN", "starting_structure": "a calculated one from the Alexandria database"}, "ground_state": {"method": "r²SCAN", "program": "dft", "energy_above_hull_meV_per_atom": 90, "magnetic_order": "none"}, "notes_on_the_results": {"notes": ["The parameters are for atoms at rest. Velocities are for the γ ray of 77.3 keV. The splitting has the sign of eQVzz, for the ground level's tabulated quadrupole moment Q of +547 mb (Stone, IAEA, INDC(NDS)-0833, 2021). A site's number counts its element's sites in the structure's order.", "At Au1 the isomer shift comes out as +5.76 mm/s.", "At Au1, a coarser mesh of k-points changes the quadrupole splitting by 0.02 mm/s.", "At Au2 the isomer shift comes out as +5.70 mm/s.", "At Au3 the isomer shift comes out as +5.01 mm/s.", "By Löwdin's projections in the DFT code, Au1's d orbitals hold 9.60 electrons, and dxy + dx²−y² − (dxz + dyz)/2 − dz² is 0.00, with z along the axis of Vzz; Au2's d orbitals hold 9.61 electrons, and dxy + dx²−y² − (dxz + dyz)/2 − dz² is 0.00, with z along the axis of Vzz; Au3's d orbitals hold 9.59 electrons, and dxy + dx²−y² − (dxz + dyz)/2 − dz² is −0.02, with z along the axis of Vzz. These counts move charge from anions to cations, so they compare only between sites with like neighbours, and to about 0.03 electron. A positive imbalance makes Vzz more positive, but uneven p orbitals, which aren't counted, often outweigh it.", "The isomer shift is against a source in Pt, from the density at the nucleus by a straight line that is fitted to the measured shifts of 12 sites. It misses those by nearly a fifth of their range, so the shift isn't given as a value."]}, "run_times": {"this_property": ["r²SCAN single point with electric field gradients (10 atoms, 2,166 k-points): 53 s on 4 vCPUs (Intel Xeon).", "r²SCAN single point with electric field gradients on a coarser k-mesh as a check (10 atoms, 1,024 k-points): 56 s on 4 vCPUs (Intel Xeon).", "r²SCAN single point (10 atoms, 484 k-points): 20 s on 4 vCPUs (AMD EPYC).", "Together these used 8.6 vCPU-minutes."]}}